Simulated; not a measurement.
{"formula": "Tl2CrBr4", "space_group": "I4/mmm", "property": "orbital make-up of the electronic states", "method": {"name": "r²SCAN+U+rVV10 (U = 1 eV on Cr), with Löwdin's projections of the states", "program": "our DFT code", "known_error": "In our tests on eleven compounds of Cr to Ni, VASP's U, which acts on other orbitals than our DFT code's, gave the d states 1 to 9 points more of the valence edge, in one made the lowest empty state another band's, and moved the d states' centre up by up to 0.4 eV and the anion's p down by up to 0.6 in the five where those were compared, while another choice of orbitals often changes a share by 10 to 60% of itself."}, "notes": ["Our DFT code projects the states on free atoms' orbitals, made orthogonal by Löwdin's method, and our own script averages over energy, so counts and shares are approximate.", "A shell's centre is the mean energy of the middle 80% of its filled states, over all its element's atoms, and its marks are the means around their 10% and 90% points. Its count includes its share of the bonds, so a formally empty shell has one too.", "Energies are from the Fermi level, and states are counted down to −17 eV. A shell may have gaps between its marks, so its centre is a mean and needn't be a level. Weight in a distant band can pull a mark far out, and the centre too.", "The U lowers the filled states of the shell that it acts on and raises the empty ones, so these figures depend on its size.", "Densities of states are of both spins, and are converged to about 5%, except beside narrow peaks and in dips. Those at the Fermi level are averaged over about 0.1 eV, so beside a steep edge they take in its tail.", "The rest of the states lies in shells that aren't named, such as most elements' outer s, or in no orbital, as between the atoms. Most metals' empty p shells aren't projected on, so their neighbours' counts and shares take in part of that weight.", "These states are calculated without spin–orbit coupling, which would split Br 4p and Tl 6p.", "The remaining notes are on the crystal's structure and ground state.", "r²SCAN+U+rVV10 can choose the wrong magnetic order, or give one to a crystal that really has none."], "caution": "The crystal's structure or ground state is in some doubt; see the notes after the results.", "values": {"filled_shells": {"Tl 6s": {"electrons_per_atom": 2.0, "centre_eV": -5.6, "lower_mark_eV": -6.8, "upper_mark_eV": -2.9}, "Tl 6p": {"electrons_per_atom": 0.8, "centre_eV": null, "lower_mark_eV": null, "upper_mark_eV": -2.8}, "Cr 3d": {"electrons_per_atom": 4.7, "centre_eV": -2.74, "lower_mark_eV": -5.2, "upper_mark_eV": -1.1}, "Br 4p": {"electrons_per_atom": 5.4, "centre_eV": -3.85, "lower_mark_eV": -5.9, "upper_mark_eV": -2.6}}, "states_at_the_fermi_level_per_eV_per_atom": 0.11, "mean_states_per_eV_per_atom_in_ranges_from_the_fermi_level": {"−1.5 to 0 eV": 0.091, "−0.3 to 0 eV": 0.096, "0 to 0.3 eV": 0.13, "0 to 1.5 eV": 0.095}, "shares_at_the_fermi_level_percent": {"Cr 3d": 64, "Br 4p": 26, "Tl 6p": 3, "Tl 6s": 1, "the rest": 6}, "states_at_the_fermi_level_per_eV_per_atom_of_its_element": {"Tl 6s": 0.002, "Tl 6p": 0.01, "Cr 3d": 0.47, "Br 4p": 0.048}}, "structure": {"cell": {"a": 5.227, "c": 16.082}, "sites": [["Tl", "4e", 0, 0, 0.3621], ["Cr", "2a", 0, 0, 0], ["Br", "4c", 0, 0.5, 0], ["Br", "4e", 0, 0, 0.1608]], "relaxed_in": "r²SCAN+U+rVV10 (U = 1 eV on Cr)", "starting_structure": "a calculated one from the Alexandria database"}, "ground_state": {"method": "r²SCAN+U+rVV10", "program": "our DFT code", "energy_above_hull_meV_per_atom": 36, "magnetic_order": "ferromagnetic", "kind_of_order_is_decided_in_this_method": false}, "notes_on_the_results": {"notes": ["Part of Tl 6p lies far down, among the s bands, which pull its lower mark down to −16.2 eV, and can pull its centre too, which comes out at −6.08 eV, so neither is given as a value.", "Within 1.5 eV of the Fermi level the density of states, per eV and atom and averaged over about 0.1 eV, is highest (0.30) at +0.55 eV. It stays above half of that from +0.28 to +0.68 eV. Unaveraged, it is under 0.002, as in a gap or a very light band, from about +0.95 to +1.45 eV.", "The remaining notes are on the crystal's structure and ground state.", "The magnetic order is undecided, since the lowest states are too close to rank with confidence.", "The Cr ions lie on a symmetry axis and, by a rough count from the net moment, may have their d level partly filled, and no run started from a Jahn–Teller distortion that alternates from ion to ion. So r²SCAN+U+rVV10 could have missed a gap that needs such a distortion, or an order of the orbitals or charges.", "The electrons with a U may settle in several states, and this is the lowest that a search found in this cell.", "The crystal comes out as a metal with its U, which suits insulators: a U favours moments, and an order of charges or orbitals that would open a gap can be missed."]}, "run_times": {"this_property": ["Our DFT code, r²SCAN+U+rVV10 single point with density of states (7 atoms, 7×7×7 k-mesh, 13×13×13 k-mesh for the density of states, spin-polarised): 39 s on 16 vCPUs (Intel Xeon)."]}}